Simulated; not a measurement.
{"formula": "K2AlHF4", "space_group": "P4/mmm", "property": "band gap", "method": {"name": "HSE06, without phonons or spin–orbit coupling, but for the values that name the coupling", "program": "dft"}, "notes": ["HSE06's band edges were sought on its k-mesh, at points where the ground state's bands lie at or near their edges, and where its own levels pointed to a narrower gap. So a place that symmetry doesn't fix is usually taken from those bands, and is only rough.", "Coordinates of k are in the reciprocal axes of the conventional cell."], "values": {"band_gap_eV": 7.43, "gap_type": "indirect", "valence_top_at": "A", "conduction_bottom_at": "Γ", "least_direct_gap_eV": 8.05, "least_direct_gap_at": "near k = (0, 0, 0.23)", "band_gap_with_spin_orbit_eV": 7.43}, "structure": {"cell": {"a": 5.972, "c": 3.508}, "sites": [["K", "2e", 0, 0.5, 0.5], ["Al", "1a", 0, 0, 0], ["H", "1b", 0, 0, 0.5], ["F", "4j", 0.2125, 0.2125, 0]], "relaxed_in": "r²SCAN", "starting_structure": "a calculated one, made by putting other elements into a structure from the Materials Project or the Crystallography Open Database and relaxing it with the learned potential PET-OMat"}, "ground_state": {"method": "r²SCAN", "program": "dft", "energy_above_hull_meV_per_atom": 19, "band_gap_eV": 6.61, "magnetic_order": "none"}, "notes_on_the_results": {"notes": ["Spin–orbit coupling doesn't change the gap in r²SCAN on this structure, and so is taken not to change HSE06's."], "on_the_method": {"known_error": "In our tests on 19 halides to which it gave over 6 eV, HSE06 was 2 eV narrower than the measured gap on average."}}, "run_times": {"this_property": ["HSE06 single point with band energies (8 atoms, 54 k-points, bands at 4 k-points): 8 s on 16 vCPUs (Intel Xeon).", "r²SCAN+SOC single point with band energies (8 atoms, 72 k-points, with a search for the band edges over many further k-points): 3 s on 16 vCPUs (AMD EPYC).", "Together these used 2.9 vCPU-minutes.", "Of these, the runs added for a study of the band edges with spin–orbit coupling (methods run: r²SCAN+SOC) used 48 vCPU-seconds.", "A calculation may also rest on runs that weren't added for it."]}}